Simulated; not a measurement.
{"formula": "BaSm2Te4", "space_group": "Pnma", "property": "band gap", "method": {"name": "HSE06, without phonons or spin–orbit coupling, but for the values that name the coupling", "program": "our DFT code", "known_error": "In our tests on six semiconductors with 4f electrons in the core, HSE06's gap was narrower than the measured one, mostly an edge of absorption, by 0.35 eV on average and by up to 0.6."}, "notes": ["Real 4f levels can lie within the gap, and absorb light below it.", "The remaining notes are on the crystal's structure and ground state.", "Sm is calculated as trivalent, with its 4f electrons held in the core, so their moment and levels are left out. Its PAW file is pslibrary's, regenerated with an added f projector that was set by agreement with VASP.", "Sm's empty 4f level may really lie below the conduction band, and narrow the gap.", "The ground state's values with spin–orbit coupling are our DFT code's without it, plus the changes that VASP finds in r²SCAN, since our DFT code can't add it with our PAW files that hold 4f electrons in the core."], "caution": "The crystal's structure or ground state is in some doubt; see the notes after the results.", "values": {"band_gap_eV": 1.34, "gap_type": "direct", "valence_top_at": "Γ", "conduction_bottom_at": "Γ", "least_direct_gap_eV": 1.34, "band_gap_with_spin_orbit_eV": 1.13, "least_direct_gap_with_spin_orbit_eV": 1.13}, "structure": {"cell": {"a": 13.785, "b": 4.522, "c": 16.407}, "sites": [["Ba", "4c", 0.24, 0.25, 0.1678], ["Sm", "4c", 0.0638, 0.25, 0.3916], ["Sm", "4c", 0.0802, 0.25, 0.9028], ["Te", "4c", 0.0898, 0.25, 0.5789], ["Te", "4c", 0.2936, 0.25, 0.8329], ["Te", "4c", 0.369, 0.25, 0.5287], ["Te", "4c", 0.4751, 0.25, 0.2835]], "relaxed_in": "r²SCAN+rVV10", "starting_structure": "a measured one from the Crystallography Open Database"}, "ground_state": {"method": "r²SCAN+rVV10", "program": "our DFT code", "energy_above_hull_meV_per_atom": 0, "band_gap_eV": 1.03, "band_gap_with_spin_orbit_eV": 0.82, "magnetic_order_without_4f_moments": "none"}, "notes_on_the_results": {"notes": ["The gap with spin–orbit coupling is HSE06's, less the 0.21 eV that the coupling takes from the gap in VASP's r²SCAN on this structure. That is only an estimate, and may be too wide, since VASP's band edges weren't searched for. The least direct gap with it is estimated in the same way. The coupling can't be added in our DFT code, since our PAW files with 4f electrons in the core are only scalar-relativistic.", "The remaining notes are on the crystal's structure and ground state.", "The ground state's band edges weren't searched for again with spin–orbit coupling, so its gap with that may be too wide."]}, "run_times": {"this_property": ["Our DFT code, HSE06 single point with band energies (28 atoms, 6 k-points, bands at 5 k-points): 8.4 min on 32 vCPUs (AMD EPYC)."]}}